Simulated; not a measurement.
{"formula": "AgCuSe", "space_group": "Cm", "property": "effective masses", "method": {"name": "r²SCAN+rVV10 without spin–orbit coupling or phonons, as the bare bands' conductivity masses, averaged over each edge's carriers at 300 K", "program": "The DFT code and BoltzTraP2 26.3.1"}, "notes": ["A carrier's mass is the harmonic mean over directions.", "The distance to the next band is the least at one k-point, among the states within 0.1 eV of the edge.", "Coordinates of k are in the reciprocal axes of the conventional cell.", "The remaining notes are on the crystal's structure and ground state.", "r²SCAN+rVV10 puts Cu's and Ag's filled d levels too high, so such a compound's gap is typically 0.6 to 1.1 eV too narrow, and can close."], "caution": "Some of these results are doubtful; see the notes after them.", "values": {"electron_mass_mₑ": 0.33, "electron_masses_by_direction_mₑ": {"along b": 0.22, "at 11° from a": 0.28, "at 11° from the normal to the ab plane": 0.88}, "electron_density_of_states_mass_mₑ": 0.38, "effective_density_of_conduction_states_at_300_K_per_cm3": 5.9e+18, "conduction_bottom_at": "Γ", "distance_to_the_next_conduction_band_eV": 1.0, "hole_mass_mₑ": 0.58, "hole_masses_by_direction_mₑ": {"along b": 0.24, "at 10° from c": 1.2, "at 10° from the normal to the bc plane": 13}, "hole_density_of_states_mass_mₑ": 2.3, "effective_density_of_valence_states_at_300_K_per_cm3": 8.7e+19, "valence_top_at": "zone-boundary point k = (1, 0, 0)", "distance_to_the_next_valence_band_eV": 0.52}, "structure": {"cell": {"a": 8.684, "b": 4.201, "c": 7.706, "beta": 120.92}, "sites": [["Ag", "2a", 0, 0, 0], ["Ag", "2a", 0.2197, 0, 0.8228], ["Cu", "2a", 0.4972, 0, 0.7479], ["Cu", "2a", 0.7098, 0, 0.5901], ["Se", "2a", 0.2161, 0, 0.464], ["Se", "2a", 0.7366, 0, 0.0749]], "relaxed_in": "r²SCAN+rVV10", "starting_structure": "a calculated one from the Alexandria database"}, "ground_state": {"method": "r²SCAN+rVV10", "program": "dft", "energy_above_hull_meV_per_atom": 64, "magnetic_order": "none"}, "notes_on_the_results": {"notes": ["HSE06 puts the valence top near k = (0.57, 0, 0.14), so the holes' masses may differ from these.", "The gap of these bands, 0.49 eV, is well under HSE06's with spin–orbit coupling, 1.07, so a light band's mass is probably too light.", "The remaining notes are on the crystal's structure and ground state.", "Another structure of this formula, one from Alexandria in space group C2/m, lies 41 meV per atom below the crystal."], "on_the_method": {"known_error": "These bands' gap is far from HSE06's, which our tests don't cover, and a light band's mass can then be off by a factor of two or more."}}, "run_times": {"this_property": ["r²SCAN+rVV10 single point with band energies, 2 runs (6 atoms, 200 k-points): 16 s (bands at 1 k-point) and 26 s (bands at 113 k-points) on 4 vCPUs.", "r²SCAN+rVV10 single point with band energies, 4 runs (6 atoms, 200 k-points): from 11 s (bands at 261 k-points) to 16 s (bands at 320 k-points) on 16 vCPUs (AMD EPYC), summing to 51 s.", "BoltzTraP2, band interpolation and Boltzmann transport (6 atoms, 3 bands, 631 irreducible k-points): 9 s on 4 vCPUs (AMD EPYC).", "Together these used 17 vCPU-minutes."]}}